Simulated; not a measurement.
{"fragment": "SiCl3", "formula": "SiCl3", "covered_by": "PF3*, 2 in the cell, or 1.9 a nm²", "face": "δ-Ni₂Si(100)", "about": "Part of a network of reactions for the thermal atomic layer deposition of Ni2Si on itself. The slab was cut from the crystal at rev-vdW-DF2's lattice (a = 5.016, b = 3.715, c = 7.040 Å), and is 6.9 Å thick, with its lowest 44% of atoms held and Ni outermost. In rev-vdW-DF2 it had the lowest surface energy, by only 1 to 3%, of 57 endings of 9 low-index faces that aren't polar, each in its smallest cell, at chemical potentials midway between those of the film's equilibria with its two neighbouring solids. In rev-vdW-DF2's tests of this slab with Cl, CO and an adatom, a finer k-mesh than the energies' moved an energy of adsorption by up to 0.007 eV (0.5%), a wider cell (where the site was the same) by 0.009 eV (0.7%), and more held layers by 0.07 eV (5.0%), where the percentages are of those energies' mean size. The film is taken to be this form of the crystal, though it may grow in another, or be amorphous.", "method": "Plane-wave PAW DFT in our DFT code. rev-vdW-DF2 made the structures and vibrations, from starts that learned potentials proposed, and r²SCAN+rVV10, optB88-vdW and RPBE are single points on those structures. optB88-vdW is close kin to rev-vdW-DF2, so their agreement shows little. RPBE has no dispersion, so it binds large fragments too weakly, to the slab and to each other. A star marks what is adsorbed. Energies are electronic, with no zero-point energy unless they say so. PET-MAD ran with D3 dispersion. The slab is Ni48Si24, with its lowest 32 atoms held, in a cell of 1.05 nm² by 22.5 Å, with a dipole correction. Its k-mesh is 2×2 shifted for structures and 3×3 for energies, which are extrapolated from a Gaussian smearing of 0.2 eV. Each energy had a search for lower electronic states. rev-vdW-DF2's also tested for a magnet, and the other methods have spin only where it found one. In a bond or a structure the slab's atoms are marked (s) and the layer's (l), and z is from the slab's highest atom under the layer alone. Atoms count as bonded within 1.22 times the sum of their covalent radii plus 0.1 Å, and hollows of different stacking aren't told apart. Wavenumbers are with the slab held still, so by the reduced mass the stretch of a bond to one of its atoms is too low, by up to about half where that atom is much the lighter. The layer is held still too, so the stretch of a heavy atom's bond to one of its light atoms can be several times too low. The layer's copies are spectators, and whatever the equation names is added to them. Every structure has that same count, which stay whole on the slab but are arranged anew, and its energy is taken against the layer alone, as its own search arranged it, which needn't be the lowest way. What is added can squeeze the spectators into the rest of a small cell, which can cost more than on a wide face at this coverage. Only a metal atom that is added, bare or in a complex, may bond to spectators, and not if one of its ligands is their like. Any other bond to one counts as another species, and so as another step. Whether such a layer would form, or last at a process's temperature, isn't tested here.", "the_layer_alone_in_rev-vdW-DF2": {"copies_by_their_bonds": {"P to 1 Ni": 2}}, "known_errors": ["Against 9 binding energies of H, O and small molecules on Ru, Rh and Ir, derived from measurements, the mean absolute error was 0.33 eV (29% of the mean size) in rev-vdW-DF2, 0.49 (43%) in r²SCAN+rVV10, 0.33 (29%) in optB88-vdW and 0.29 (25%) in RPBE. In rev-vdW-DF2, all of them were too strong. RPBE's error is mostly that of NH₃ and two alkanes, which it binds too weakly or not at all. In rev-vdW-DF2, 7 differences between them of over 0.2 eV (0.61 on average) were 25% off, and 100% had the right sign. So rev-vdW-DF2 missed our pass mark (0.2 eV and 25%, with differences under 50% off and 85% right in sign). Trends between faces are barely tested. No measured case had a halogen, a precursor or a large ligand, or was on Mo or a compound.", "That check is of clean faces. Among spectators only two values were checked, water's binding among O on Ru and CO's barrier to burning among O on Rh (with 0.44 of a layer, against the measured 0.5), and the mean absolute error was 0.18 eV (20% of the mean size) in rev-vdW-DF2, 0.33 (37%) in r²SCAN+rVV10, 0.18 (21%) in optB88-vdW and 0.27 (30%) in RPBE. These are too few for a pass.", "A lower arrangement may exist. A fragment that is no step's reactant has seldom had such a start.", "Of 161 random states and tops on covered faces, a search twice as long from another seed found one lower by over 0.1 eV for 29 (18%), by 1.12 eV at most, and only a higher one for 25. It found one for 1 of the 2 that had none.", "In 14 random cases with no spin in the narrower cells, VASP's r²SCAN+rVV10 gave the saddles' heights over their two ends within 0.008 eV of this program's on average (1.0% of their mean size), and 0.04 eV at worst."], "search": "The learned potential PET-MAD relaxed 64 starts, and then 32 changes to the lowest. Some were set aside, as it broke up (3 starts); a spectator broke up (1 start). Another learned potential relaxed the lowest again. DFT relaxed 5 of the proposed structures.", "reaction": "3 HCl(g) + SiH4(g) → SiCl3* + 3.5 H2(g)", "its_energy_eV": {"covered": {"rev-vdW-DF2": -4.01, "r²SCAN+rVV10": -4.31, "optB88-vdW": -4.13, "RPBE": -2.55, "range": "1.76 eV, 47% of their mean size (0.30 eV without RPBE)", "signs": "agree"}, "clean": {"rev-vdW-DF2": -3.96, "r²SCAN+rVV10": -4.23, "optB88-vdW": -4.04, "RPBE": -2.81}}, "rise_from_the_clean_face_eV": {"rev-vdW-DF2": -0.05, "r²SCAN+rVV10": -0.09, "optB88-vdW": -0.1, "RPBE": 0.25, "range": "0.35 eV, 286% of their mean size (0.05 eV without RPBE)", "signs": "differ, but only by RPBE's"}, "in_rev-vdW-DF2": {"bonded": "Si to 1 Ni; Cl to 1 Ni", "bonded_on_the_clean_face": "Si to 2 Ni; Cl to 1 Ni", "bonds_to_the_slab_Å": {"Si2–Ni(s)": [2.19], "Cl4–Ni(s)": [2.32]}, "own_bonds_Å": {"Cl1–Si2": 2.07, "Si2–Cl3": 2.07, "Si2–Cl4": 2.2}, "bader_charge_e": -0.05, "bader_charges_e": {"Cl1": -0.71, "Si2": 2.03, "Cl3": -0.71, "Cl4": -0.65}, "work_function_eV": {"the_layer_alone": 5.33, "with_it": 5.51}, "wavenumbers_cm-1": "41 65 66 105 107 168 170 189 265 378 500 522", "to_the_nearest_spectators_Å": ["Cl1–F(l) 3.12", "Cl3–F(l) 3.12"], "structure_Å": "Cl1 0.00 0.00 2.55; Si2 0.64 -1.72 1.58; Cl3 2.39 -2.27 2.54; Cl4 -0.78 -3.22 2.32; Ni(s) 0.67 -1.68 -0.61; Ni(s) -1.06 -3.51 0.03; F(l) -3.07 -0.23 3.04; F(l) 2.31 -5.34 3.04"}, "run_times": ["a search for a fragment's layers with the learned potential PET-MAD (120 atoms): 4,139 s on 16 vCPUs (AMD EPYC).", "anneals by molecular dynamics, and relaxations with a learned potential, and not DFT (80 atoms): 121 s on one shared H100.", "relaxations with a learned potential, and not DFT, 2 runs (80 to 84 atoms): 2 to 3 s each on one shared H100.", "rev-vdW-DF2 relaxation of a slab in our DFT code, 9 runs (80 to 84 atoms): 79 to 450 s each on 16 vCPUs (AMD EPYC, Intel Xeon).", "rev-vdW-DF2 single point on a slab in our DFT code, with a search for lower electronic states, 4 runs (80 to 84 atoms): 21 to 592 s each on 16 vCPUs (AMD EPYC, Intel Xeon).", "a search for a fragment's poses with the learned potential PET-MAD (76 atoms): 375 s on 16 vCPUs (Intel Xeon).", "a search for a fragment's poses among spectators with the learned potential PET-MAD (84 atoms): 326 s on 16 vCPUs (AMD EPYC).", "r²SCAN+rVV10 single point on a slab in our DFT code, with a search for lower electronic states, 2 runs (80 to 84 atoms): 212 to 223 s each on 16 vCPUs (AMD EPYC).", "optB88-vdW single point on a slab in our DFT code, with a search for lower electronic states, 2 runs (80 to 84 atoms): 44 to 81 s each on 16 vCPUs (AMD EPYC).", "RPBE single point on a slab in our DFT code, with a search for lower electronic states, 2 runs (80 to 84 atoms): 52 to 58 s each on 16 vCPUs (AMD EPYC).", "rev-vdW-DF2 force constants of an adsorbate by finite differences in our DFT code (84 atoms): 297 s on 16 vCPUs (AMD EPYC)."]}